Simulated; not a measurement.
{"formula": "Ag5Zn3", "space_group": "P4/mmm", "property": "plasma frequency and Fermi velocity", "method": {"name": "r²SCAN", "program": "The DFT code and BoltzTraP2 26.3.1", "known_error": "In our tests on 28 metals, its plasma frequencies missed the measured ones by 13% in the median and were mostly too high, most of all in the magnets Fe and FeSn, at 1.7 and 2.6 times the measured."}, "notes": ["BoltzTraP2 interpolated the bands from 2530 irreducible k-points. The sums over the Fermi surface are at 300 K, without spin–orbit coupling. The plasma frequency is Drude's, unscreened. All electrons are taken to have one mean free path λ, which isn't calculated. Correlations that make electrons heavier are left out."], "structure": {"cell": {"a": 2.961, "c": 14.579}, "sites": [["Ag", "1a", 0, 0, 0], ["Ag", "2g", 0, 0, 0.2412], ["Ag", "2h", 0.5, 0.5, 0.3801], ["Zn", "1b", 0, 0, 0.5], ["Zn", "2h", 0.5, 0.5, 0.1217]], "relaxed_in": "r²SCAN", "starting_structure": "a calculated one from the Alexandria database"}, "values": {"plasma_frequency_eV": 8.78, "rms_fermi_velocity_1e5_m_per_s": 13.4, "resistivity_times_mean_free_path_1e-16_ohm_m2": 8.85, "lowest_plasma_frequency_eV": 8.67, "highest_plasma_frequency_eV": 8.83, "resistivity_times_mean_free_path_along_best_axis_1e-16_ohm_m2": 8.35, "resistivity_times_mean_free_path_along_worst_axis_1e-16_ohm_m2": 10.1}, "ground_state": {"method": "r²SCAN", "program": "dft", "energy_above_hull_meV_per_atom": 14, "magnetic_order": "none"}, "notes_on_the_results": {"notes": ["The plasma frequency is 8.83 eV in the ab plane and 8.67 along c, with a root mean square of 8.78. On their own k-mesh, these sums have 0.26 states per eV and atom at the Fermi level.", "The resistivity times λ is 8.35 × 10⁻¹⁶ Ω m² in the ab plane and 10.1 along c, with a harmonic mean of 8.85."]}, "run_times": {"this_property": ["r²SCAN single point with band energies, 2 runs (8 atoms, 507 k-points): 20 s (bands at 77 k-points) and 27 s (bands at 162 k-points) on 4 vCPUs (Intel Xeon).", "r²SCAN single point with band energies, 10 runs (8 atoms, 507 k-points): from 12 s (bands at 510 k-points) to 25 s (bands at 320 k-points) on 16 vCPUs (Intel Xeon), summing to 3.0 min.", "BoltzTraP2, band interpolation and Boltzmann transport, 5 runs (8 atoms, 8 bands): from 11 s (429 irreducible k-points) to 52 s (2,530 irreducible k-points) on 4 vCPUs (AMD EPYC), summing to 1.7 min.", "Together these used 58 vCPU-minutes."]}}